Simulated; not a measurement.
{"formula": "Ac2GeI2", "space_group": "R-3m", "property": "relaxed structure and formation energy", "method": {"name": "r²SCAN+rVV10", "program": "our DFT code", "known_error": "On layered crystals in our tests, it missed measured formation enthalpies by 0.08 eV per atom and volumes by 1.9% on average."}, "notes": ["A learned potential took the relaxation's first steps, and DFT finished it. No distortion of lower symmetry was looked for, except any that an order of spins or orbitals brings, so the crystal may be unstable against one.", "The values with spin–orbit coupling rest on a further run, with no atom moved. All the others leave it out. In our tests on six compounds, our DFT code and VASP differed by 0.01 eV per atom on average in the coupling's effect on the formation energy.", "The hull is built from a list of measured and predicted phases of these elements, in the same method. Most of those were relaxed by a learned potential and then loosely by DFT, which in a few left the potential's cell as it was.", "The formation energy is relative to fcc Ac, diamond Ge and solid I₂.", "Actinium has no stable isotope, so this crystal is radioactive."], "caution": "Some of these results are doubtful; see the notes after them.", "structure": {"cell": {"a": 4.651, "c": 33.017}, "sites": [["Ac", "6c", 0, 0, 0.3857], ["Ge", "3a", 0, 0, 0], ["I", "6c", 0, 0, 0.2168]], "relaxed_in": "r²SCAN+rVV10", "before_relaxation": {"source": "a calculated one, made by putting other elements into a structure from the Materials Project or the Crystallography Open Database and relaxing it with the learned potential PET-OMat", "space_group": "R-3m", "cell": {"a": 4.694, "c": 34.489}, "sites": [["Ac", "6c", 0, 0, 0.3832], ["Ge", "3a", 0, 0, 0], ["I", "6c", 0, 0, 0.2223]]}}, "values": {"formation_energy_eV_per_atom": -1.464, "energy_above_hull_meV_per_atom": 0, "cohesive_energy_eV_per_atom": 4.39, "band_gap_eV": 0.67, "gap_is_direct": false, "least_direct_gap_eV": 0.68, "density_g_per_cm3": 6.29, "volume_Å3_per_atom": 41.23, "magnetic_order": "none", "formation_energy_with_spin_orbit_eV_per_atom": -1.452, "band_gap_with_spin_orbit_eV": 0.59, "least_direct_gap_with_spin_orbit_eV": 0.6, "dimensions_of_bonding": 2, "is_polar": false, "nearest_neighbours_Å": {"Ac–Ge": 3.19, "Ac–I": 3.42}, "neighbours": {"Ac": "3 Ge at 3.19 Å and 3 I at 3.42 Å", "Ge": "6 Ac at 3.19 Å [octahedron, angles 87 to 93°]", "I": "3 Ac at 3.42 Å"}, "lowest_mixture_of_other_formulas": [{"formula": "Ac6Ge3I5", "space_group": "C2/m", "share_of_atoms": 0.81, "formation_energy_eV_per_atom": -1.406, "structure_is_by_analogy": true}, {"formula": "AcI3", "space_group": "P6_3/m", "share_of_atoms": 0.147, "formation_energy_eV_per_atom": -1.845, "structure_is_by_analogy": true}, {"formula": "Ac3Ge5", "space_group": "Fdd2", "share_of_atoms": 0.042, "formation_energy_eV_per_atom": -0.799, "structure_is_by_analogy": true}], "energy_above_that_mixture_meV_per_atom": -19}, "notes_on_the_results": {"notes": ["With a gap as narrow as this crystal's, r²SCAN+rVV10 can put the wrong valley lowest, as it does in Ge.", "Through its 3 I, Ac shares corners with 6 Ac (Ac–I–Ac 86°). That count leaves out Ge.", "The strongest bonds, judged by their lengths, form layers, and the shortest contact between those is I–I at 4.26 Å.", "An estimate puts this formula's other structure higher. It rests on a stored DFT result in our DFT code's r²SCAN+D4, shifted by a fit to the scale of our DFT code's r²SCAN+rVV10. Only the shift depends on a structure that a learned potential relaxed.", "No moments survive from a start with parallel spins.", "The band gap is indirect, from the zone-boundary point k = (0.5, 0, 0.5) to the zone-boundary point k = (0, 0.5, 1). At their nearest, the two edges' k-points lie 0.29 Å⁻¹ apart. The least direct gap lies at the zone-boundary point k = (0.5, 0, 0.5). Here k is in the reciprocal axes of the conventional cell.", "At its size, the gap in r²SCAN+rVV10 is typically 20 to 40% too narrow, by our tests, and can be under half the real one."]}, "run_times": {"relaxation_and_ground_state": ["Our DFT code, r²SCAN+rVV10 single point, 3 runs (5 atoms): from 23 s (64 k-points) to 44 s (49 k-points, spin-polarised) on 4 vCPUs (Intel Xeon), summing to 1.8 min.", "Our DFT code, r²SCAN+rVV10 relaxation (5 atoms, 100 k-points, 11 steps): 2.9 min on 4 vCPUs (AMD EPYC).", "Our DFT code, r²SCAN+rVV10 relaxation (5 atoms, 242 k-points, 2 steps): 26 s on 16 vCPUs (Intel Xeon).", "Our DFT code, r²SCAN+rVV10 single point with band energies, 2 runs (5 atoms, 121 k-points): 36 s (bands at 33 k-points) and 47 s (bands at 90 k-points) on 4 vCPUs (Intel Xeon).", "Our DFT code, r²SCAN+rVV10+SOC single point with band energies (5 atoms, 64 k-points, bands at 9 k-points): 99 s on 4 vCPUs (Intel Xeon).", "Together these used 38 vCPU-minutes."]}}